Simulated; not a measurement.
{"formula": "MgCd3", "space_group": "P6_3/mmc", "property": "relaxed structure and formation energy", "method": {"name": "r²SCAN", "program": "dft", "known_error": "On alloys and other crystals with few anions or none in our tests, it missed measured formation enthalpies by 0.05 eV per atom and volumes by 1.5% on average. Its competing phases and elements may have used one too. Put on one zero, their energies agreed within 0.13 meV per atom in nine of ten, but about one magnetic run in fifty ended in another state."}, "notes": ["A learned potential took the relaxation's first steps, and DFT finished it. No distortion of lower symmetry was looked for, except any that an order of spins or orbitals brings, so the crystal may be unstable against one.", "The hull is built from a list of measured and predicted phases of these elements, in the same method. Most of those were relaxed by a learned potential and then loosely by DFT, which in a few left the potential's cell as it was.", "The states at the Fermi level are averaged over about 0.1 eV.", "The formation energy is relative to hcp Mg and hcp Cd."], "structure": {"cell": {"a": 6.308, "c": 4.879}, "sites": [["Mg", "2c", "1/3", "2/3", 0.25], ["Cd", "6h", 0.833, 0.666, 0.25]], "relaxed_in": "r²SCAN", "before_relaxation": {"source": "a measured one from the Crystallography Open Database", "space_group": "P6_3/mmc", "cell": {"a": 6.234, "c": 5.045}, "sites": [["Mg", "2c", "1/3", "2/3", 0.25], ["Cd", "6h", 0.833, 0.666, 0.25]]}}, "values": {"formation_energy_eV_per_atom": -0.058, "energy_above_hull_meV_per_atom": 0, "cohesive_energy_eV_per_atom": 1.29, "band_gap_eV": 0.0, "states_at_fermi_level_per_eV_per_atom": 0.28, "unenhanced_sommerfeld_coefficient_mJ_per_K2_per_mol_of_atoms": 0.65, "density_g_per_cm3": 7.14, "volume_Å3_per_atom": 21.02, "magnetic_order": "none", "dimensions_of_bonding": 3, "is_polar": false, "nearest_neighbours_Å": {"Mg–Cd": 3.04}, "neighbours": {"Mg": "12 Cd (6 at 3.04 and 6 at 3.15 Å) [anticuboctahedron]", "Cd": "4 Mg (2 at 3.04 and 2 at 3.15 Å) and 8 Cd (4 at 3.05, 2 at 3.15 and 2 at 3.16 Å) [anticuboctahedron]"}, "lowest_mixture_of_other_formulas": [{"formula": "MgCd2", "space_group": "C2/c", "share_of_atoms": 0.75, "formation_energy_eV_per_atom": -0.072, "structure_is_from": "the Materials Project"}, {"formula": "Cd", "share_of_atoms": 0.25}], "energy_above_that_mixture_meV_per_atom": -4}, "measured": ["Measured at an unlisted temperature: a = 6.234 Å and c = 5.045 Å (Journal of the American Chemical Society 52, 5256, 1952; COD 4123953). The relaxed volume is 1.0% smaller. In the measured cell, the relaxed fractional coordinates put every atom within 0.01 Å of its measured place.", "The measured temperature of disordering is 351 K, from the heat capacity's peak (quoted by Wallace and Edwards, Report NYO-945, 1951).", "Measured: band gap 0 eV (DO_19, a metal, no gap).", "Measured: formation enthalpy -20.8 kJ/mol for Cd3Mg (298 K).", "Measured: volume 21.22 Å³/atom (diffraction)."], "notes_on_the_results": {"notes": ["Another structure of this formula, one from the Materials Project in space group Pm-3m, lies 8 meV per atom above the crystal.", "The relaxed crystal is itself among the listed phases, one from the Materials Project, and the Materials Project or the COD lists a sample in its space group.", "No lower state came from starting with parallel spins.", "Its electrons could fill whole bands, but these overlap the next by at least 1.83 eV."]}, "run_times": {"relaxation_and_ground_state": ["r²SCAN single point, 5 runs (8 atoms): from 5 s (252 k-points, light settings) to 13 s (252 k-points, spin-polarised, light settings) on 4 vCPUs (AMD EPYC), summing to 46 s.", "r²SCAN relaxation (8 atoms, 288 k-points, 5 steps): 21 s on 4 vCPUs (AMD EPYC).", "r²SCAN relaxation (8 atoms, 640 k-points, 5 steps): 12 s on 16 vCPUs (AMD EPYC).", "r²SCAN single point with band energies (8 atoms, 392 k-points, bands at 148 k-points): 11 s on 16 vCPUs (AMD EPYC).", "Together these used 11 vCPU-minutes."]}}